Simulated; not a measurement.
{"formula": "ScNi2Zn2", "space_group": "C2/m", "property": "Bader charges", "method": {"name": "r²SCAN, with Bader's analysis of the density", "program": "our DFT code", "known_error": "In our tests on over 100 crystals, our DFT code's and VASP's mean charges of an element differed by 0.01 e in the median, and by about 0.3 e at most, in perchlorates, where our DFT code's match a calculation with all the electrons."}, "notes": ["A Bader charge is not an oxidation state: in a salt it's usually smaller, and in an alloy it also counts how the atoms share the space.", "Our own script averages the atoms' charges, and gives any maximum of the density on a bond between two like atoms of a non-metal or metalloid to those atoms.", "Electrons between the atoms, as in an electride, count as an atom's unless the density has a maximum there."], "values": {"mean_charges_e": {"Sc": 1.53, "Ni": -0.61, "Zn": -0.15}, "mean_basin_volumes_Å3": {"Sc": 10.2, "Ni": 14.7, "Zn": 14.3}}, "structure": {"cell": {"a": 7.313, "b": 4.322, "c": 4.704, "beta": 113.38}, "sites": [["Sc", "2a", 0, 0, 0], ["Ni", "4i", 0.3906, 0, 0.2233], ["Zn", "4i", 0.2409, 0, 0.6463]], "relaxed_in": "r²SCAN", "starting_structure": "a calculated one from the Alexandria database"}, "ground_state": {"method": "r²SCAN", "program": "our DFT code", "energy_above_hull_meV_per_atom": 60, "magnetic_order": "none"}, "run_times": {"this_property": ["Our DFT code, r²SCAN single point with Bader charges (5 atoms, 1,296 k-points): 27 s on 4 vCPUs (AMD EPYC)."]}}